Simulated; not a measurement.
{"formula": "Cu2WO4", "space_group": "P-1", "property": "doping limits", "method": {"name": "r²SCAN supercells of the charged native defects, at one k-point, corrected for their size, and set against HSE06's band edges", "program": "VASP 6.6.1, with our DFT code for the band edges and the permittivity, and pydefect 0.10.1 for the correction", "known_error": "Where two crystals' limits differed by 0.75 eV or more, the one with the lower value had reached the higher measured carrier density in 26 of 26 p-type pairs, mostly against three oxides, and 36 of 47 n-type ones, and in wide gaps the limits can be too hopeful by 0.7 eV or more."}, "notes": ["The limits are from vacancies of Cu, W and O; interstitial Cu, W and O; the antisites O on Cu, O on W, Cu on O, W on O, W on Cu and Cu on W. Of the sites of Cu and O, only three each were calculated. Net charges are in brackets, with any spin. With its electrons paired, each is taken at its usual charges, or, if it has none, at growing charges of both signs, up to one that is too great for it, and beyond 4 only as far as its ions' full charges lead. Unpaired electrons are tried where one of those states has a level for them. A listed state needn't be the defect's stable one anywhere in the gap, and at a high charge may include carriers that the host traps beside it. The supercell has 84 atoms, and its images lie 10.1 Å apart. There, at one mean-value k-point, away from Γ, VASP relaxed 127 defect structures with PBEsol, and then, with r²SCAN, each defect's best at each charge that it held. A relaxation stops, often at its first step in the second functional, once it is predicted to gain under 4 meV more in the first or 8 meV in the second, and that gain is counted. One that runs out of steps may have up to 50 meV left. The size correction (after Kumagai and Oba) uses a static permittivity of 10.8 to 12.5 by axis.", "A limit is the Fermi level at which the first of these native defects costs nothing, and says nothing of whether a dopant dissolves or is shallow.", "The remaining notes are on the crystal's structure and ground state.", "r²SCAN binds monovalent Cu in oxides too weakly against divalent Cu and the metal, by about 0.1 eV for each Cu atom in our test against measurement. So it makes Cu₂O unstable against CuO and Cu, though the real one is stable.", "r²SCAN puts Cu's and Ag's filled d levels too high, so such a compound's gap is typically 0.8 to 1.5 eV too narrow, and can close."], "caution": "The crystal's structure or ground state is in some doubt; see the notes after the results.", "structure": {"cell": {"a": 5.861, "b": 7.89, "c": 8.142, "alpha": 110.19, "beta": 95.1, "gamma": 93}, "sites": [["Cu", "1a", 0, 0, 0], ["Cu", "1b", 0, 0, 0.5], ["Cu", "2i", 0.1283, 0.3617, 0.0481], ["Cu", "2i", 0.143, 0.2423, 0.3368], ["Cu", "2i", 0.2193, 0.7041, 0.4013], ["W", "2i", 0.3475, 0.638, 0.7747], ["W", "2i", 0.4913, 0.072, 0.8201], ["O", "2i", 0.1341, 0.6645, 0.6025], ["O", "2i", 0.1389, 0.5415, 0.8754], ["O", "2i", 0.2493, 0.0652, 0.6696], ["O", "2i", 0.2801, 0.8215, 0.2472], ["O", "2i", 0.2921, 0.9226, 0.9488], ["O", "2i", 0.4196, 0.2871, 0.0086], ["O", "2i", 0.4342, 0.1735, 0.2867], ["O", "2i", 0.489, 0.4536, 0.658]], "relaxed_in": "r²SCAN", "starting_structure": "a calculated one from the Materials Project"}, "values": {"host_band_gap_eV": 2.34, "p_type_limit_above_valence_band_eV": -0.03, "n_type_limit_below_conduction_band_eV": 1.12, "growth_for_these_limits": "the only one that competing phases leave"}, "ground_state": {"method": "r²SCAN", "program": "our DFT code", "energy_above_hull_meV_per_atom": 54, "magnetic_order": "none"}, "notes_on_the_results": {"notes": ["Aligned by the mean electrostatic potential, HSE06's valence-band top lies 0.76 eV below r²SCAN's, and its conduction-band bottom 0.28 eV above r²SCAN's, whose gap is 1.29 eV with the supercell's settings. These values leave out spin–orbit coupling, which narrows the ground state's gap by 0.05 eV. The chemical potentials are bounded by the crystal's competing phases, calculated in our DFT code with r²SCAN at 0 K, and by O₂ at 1000 K and 1 bar, with free energies from CODATA and the NIST-JANAF tables. Any lower form of its own formula is ignored. These energies put the crystal 54 meV per atom above its competing phases of other formulas, so it is taken as level with them, which narrows the chemical potentials' range or fixes them. No growth is in equilibrium with so unstable a crystal. Its own atoms' chemical potentials are on average 0.05 eV higher than those that are used, and one element's may be many times that, which could shift a limit either way.", "p-type limit: −0.03 eV, counted from the valence-band top into the gap, and so inside the band. Only with the Fermi level there would interstitial Cu (+) cost nothing. By HSE06's edges that is too near the edge to tell whether p-type doping is hindered. This is with chemical potentials, counted from the elements at 0 K, of 0.00 eV for Cu, −4.63 eV for W and −1.54 eV for O, in equilibrium with elemental Cu, solid CuO from the Materials Project and solid WO₃ from the Materials Project.", "In that growth, with the Fermi level at the valence-band top, the formation energies, in the order in which the donors would pin it, are 0.03 eV for interstitial Cu (+), 3.25 eV for W on Cu (5+), 3.29 eV for W on Cu (4+, spin 1/2), 2.64 eV for Cu on O (3+), 2.87 eV for the O vacancy (2+), 3.23 eV for Cu on O (2+, spin 1/2), 1.70 eV for the O vacancy (+, spin 1/2), 7.94 eV for W on O (4+), 2.40 eV for Cu on O (+), 7.96 eV for W on O (3+, spin 1/2), 8.24 eV for W on O (2+) and 8.85 eV for W on O (+, spin 1/2). Where a defect costs more at a greater charge, by these energies it never takes that charge with the Fermi level in the gap. For interstitial W (6+) there is only a rough estimate from PBEsol, by which it would pin the Fermi level later. Interstitial Cu (+) has 3 O at 1.93 to 2.10 Å.", "n-type limit: 1.12 eV, counted from the conduction-band bottom into the gap. With the Fermi level there, the Cu vacancy (−) costs nothing. This is in the same growth.", "In that growth, with the Fermi level at the conduction-band bottom, the formation energies, in the order in which the acceptors would pin it, are −1.12 eV for the Cu vacancy (−), −1.87 eV for O on Cu (3−), −1.13 eV for interstitial O (2−), −1.58 eV for Cu on W (4−, spin 1/2), −1.64 eV for the W vacancy (5−, spin 1/2), −1.43 eV for the W vacancy (6−), −0.91 eV for Cu on W (5−), −0.10 eV for interstitial O (−, spin 1/2), 2.20 eV for O on W (5−, spin 1/2), 1.93 eV for O on W (4−), 3.65 eV for O on W (6−), 3.23 eV for O on W (3−, spin 1/2), 3.48 eV for Cu on O (3−), 2.99 eV for Cu on O (2−, spin 1/2), 1.80 eV for O on Cu (−), 10.20 eV for W on O (4−), 5.71 eV for O on W (2−), 2.96 eV for Cu on O (−), 9.90 eV for W on O (3−, spin 1/2), 9.79 eV for W on O (2−, spin 1) and 10.10 eV for W on O (−, spin 1/2). Where a defect costs more at a greater charge, by these energies it never takes that charge with the Fermi level in the gap. For a lower form of the W vacancy (6−), a lower form of O on W (2−), a lower form of O on W (4−), a lower form of O on W (6−), O on W (8−), a lower form of O on W (3−, spin 1/2), a lower form of W on O (2−, spin 1) and a lower form of W on O (4−) there is only a rough estimate from PBEsol, by which each would pin the Fermi level later. Around the Cu vacancy (−), its 2 nearest O (at first 1.88 Å away) move about 0.1 Å outwards.", "O on Cu (+), O on W (2+), O on W (+), W on O (6+) and W on O (5+) are left out, since each doesn't hold that charge here, and takes electrons from the valence band or from distant atoms. Whether a defect holds a charge was tested only in PBEsol or r²SCAN, so a state that is left out might be held with the Fermi level between r²SCAN's band edge and HSE06's. The p-type limit lies beyond r²SCAN's own band edge, so such a state could pin the Fermi level sooner. A hole or an electron in a wide orbital that is made of a band's own states is taken to move with that band's edge from r²SCAN to HSE06. The formation energies above include that change, which is 1.53 eV for the O vacancy (2+), 1.53 eV for O on W (2−), 0.56 eV for O on W (6−) and 0.28 eV for Cu on O (2−, spin 1/2).", "The remaining notes are on the crystal's structure and ground state.", "Learned potentials relaxed some other structures of this formula and put them higher, and DFT didn't calculate them, so one may still be lower."]}, "run_times": {"this_property": ["Our DFT code, r²SCAN single point (28 atoms, 36 k-points): 11 s on 16 vCPUs (AMD EPYC).", "Our DFT code, HSE06 single point with band energies (28 atoms, 48 k-points, bands at 4 k-points): 4.4 min on 32 vCPUs (AMD EPYC).", "Our DFT code, r²SCAN single point with band energies (28 atoms, 60 k-points, bands at 4 k-points): 11 s on 16 vCPUs (AMD EPYC).", "Our DFT code, r²SCAN DFPT Γ-point phonons, permittivity and Born charges with their ground state (28 atoms, 72 k-points, further k-points of its own for the field's response): 3.0 min on 16 vCPUs (AMD EPYC).", "pydefect, finite-size charge corrections, 162 runs: 2 to 4 s each on 4 vCPUs, summing to 6.8 min.", "Its runs, timed or not, include those on the perfect crystal, and any on an element, but not those behind its hull of competing phases."]}}